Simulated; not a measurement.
{"material": "amorphous Zr₅₈Si₂₃Ti₁₉ oxide", "nominal_atomic_percent": {"O": 66.67, "Si": 7.67, "Ti": 6.33, "Zr": 19.33}, "how_its_cells_were_made": "The learned potential PET-MAD-S 1.6 cooled 6 melts of about 100 atoms (starting temperature 3500 to 4400 K) at 77 to 97 K/ps, with its pressure corrected to DFT's, to 45% of their starting temperature, and then to 300 K in a few ps. VASP, in r²SCAN+rVV10 without spin, then relaxed each glass's atoms and volume at 0 K. Springs kept the hot anions from pairing. So fast a quench leaves more disorder than a real glass has, and the composition may really crystallise or unmix.", "cells": 6, "density": {"method": "The volume that VASP's r²SCAN+rVV10 gave after the learned potential's quench.", "known_error": "It was 4% from the measured density (root mean square) in 45 oxide glasses and dense films.", "g_per_cm3": 4.44}, "thermal_conductivity": {"method": "Calculated by the harmonic theory of Allen and Feldman, in r²SCAN+rVV10 without spin, by our plane-wave PAW DFT code. That relaxed each cell's atoms again at its volume, to 0.003 eV/Å, and found its force constants by perturbation theory, at 500 eV and Γ. They were interpolated to 4×4×4 wavevectors, with the long-ranged forces of the Born charges. A mode's diffusivity sums its couplings to the others by the heat flux, and we gave that sum's delta function a Gaussian's standard deviation of 1.2 meV, which is four spacings of the lower half of the modes. The modes have Bose–Einstein statistics, and the structure is frozen at every temperature. Anharmonicity, the long free paths of sound waves, any electrons' heat and a film's interfaces are left out.", "known_error": "It usually reads low, and it failed its check on films. For about 55 bulk oxide glasses at room temperature, it gave a median 0.8 of the measured value, and 0.65 to 1.1 for eight in ten. About a quarter of those were measured as diffusivities, which we multiplied by our own heat capacities. For 19 oxide and nitride films the median was 0.8 too, but that range was 0.5 to 1.6, and it predicted the changes between one laboratory's films no better than assuming none. In–Zn and In–Ga–Zn oxides read 0.45 to 0.75, and no oxide of Hf or Zr could be checked. Other temperatures are nearly unchecked, and the cold values can be much lower still, as Si₃N₄'s was at 100 K.", "numerical_tests": "In tests on three to fourteen oxide cells each, other k-points, a higher cutoff or HSE06 moved the value at 300 K by under 2%. Twice the atoms moved Al₂O₃'s by 2%, and SiO₂'s by −1 ± 8%. VASP's force constants, with our own sum, agreed within 3% in two cells.", "at_300_k_w_per_m_k": 0.915, "its_standard_error_over_the_cells": 0.02, "by_cell_at_300_k_w_per_m_k": {"1": 0.933, "2": 0.973, "3": 0.948, "4": 0.839, "5": 0.926, "6": 0.874}, "thermal_diffusivity_at_300_k_mm2_per_s": 0.389, "by_temperature_w_per_m_k": {"100 K": 0.441, "150 K": 0.623, "200 K": 0.754, "250 K": 0.848, "300 K": 0.915, "400 K": 1.0, "500 K": 1.05, "600 K": 1.08}}, "minimum_thermal_conductivity": {"method": "Cahill and Pohl's formula, for comparison, with the speeds of sound from Voigt's averages of VASP's r²SCAN+rVV10 elastic constants. For those a learned potential proposed how the ions follow a strain.", "known_error": "For about 75 oxides and nitrides, the value at 300 K was a median 1.0 times the measured one, and 0.7 to 1.6 for eight in ten. Such cells' Young's moduli average about a fifth under the measured ones, so the speeds are probably a tenth low.", "longitudinal_and_transverse_speeds_km_per_s": [6.04, 3.2], "at_300_k_w_per_m_k": 1.1, "at_high_temperature_w_per_m_k": 1.3}, "thermodynamics": {"method": "Our harmonic sums over the same r²SCAN+rVV10 modes of our DFT code, at constant volume.", "known_error": "They weren't checked against measurements. They leave out anharmonicity, expansion, the glass transition and the configurational entropy.", "heat_capacity_j_per_g_k": {"100 K": 0.199, "150 K": 0.315, "200 K": 0.407, "250 K": 0.477, "300 K": 0.53, "400 K": 0.601, "500 K": 0.644, "600 K": 0.671}, "vibrational_entropy_at_300_k_j_per_k_and_mole_of_atoms": 17.3, "zero_point_energy_mev_per_atom": 77.9}, "vibrations": {"method": "Our sums over the same harmonic r²SCAN+rVV10 modes and Allen–Feldman diffusivities of our DFT code, with the cells pooled. A participation ratio is 1 where all atoms share a mode's energy equally.", "known_error": "They weren't checked against measurements. In four cells of various glasses, VASP's wavenumbers agreed within about 5 cm⁻¹ (root mean square). So small a cell describes the lowest band poorly, and overstates a localised mode's participation ratio.", "columns": ["per cent of the modes", "their mean diffusivity in mm²/s", "per cent of the conductivity at 300 K", "their mean participation ratio at Γ", "per cent of the infrared intensity at Γ, by the Born charges of every cell"], "by_wavenumber_per_cm": {"0 to 100": [5.7, 0.795, 16.1, 0.3, 0.7], "100 to 200": [16.3, 0.49, 27.6, 0.37, 4.1], "200 to 300": [17.3, 0.387, 21.5, 0.44, 11.2], "300 to 400": [14.9, 0.299, 12.9, 0.42, 17.9], "400 to 500": [13.2, 0.27, 8.9, 0.36, 19.1], "500 to 600": [11.0, 0.281, 6.5, 0.32, 14.7], "600 to 700": [6.3, 0.316, 3.4, 0.27, 7.5], "700 to 800": [4.6, 0.261, 1.7, 0.2, 6.7], "800 to 900": [4.3, 0.148, 0.7, 0.11, 5.6], "900 to 1000": [4.2, 0.191, 0.6, 0.11, 7.8], "1000 to 1100": [1.7, 0.169, 0.2, 0.06, 3.8], "1100 to 1200": [0.4, 0.097, 0.0, 0.03, 0.7], "1200 to 1300": [0.1, 0.035, 0.0, 0.02, 0.2]}}, "dielectric_response": {"method": "Perturbation theory in r²SCAN+rVV10 by our DFT code, on a shifted 2×2×2 mesh, with the ions' part from the harmonic modes at Γ. One soft mode can dominate that part in a cell, so these are medians over every cell.", "known_error": "These weren't themselves checked against measurements. In 356 oxide cells both constants were a median 2% above those of a method in VASP, whose static constant erred by about 25% against measured oxides. That one was 1.6 to 1.8 times too high for five of nine films with much La or Zr, and only 0.4 to 0.6 of the four highest measured constants, those of Nb₂O₅, SrTa₂O₆, LaLuO₃ and a bismuth borate.", "electronic_dielectric_constant": 4.17, "static_dielectric_constant": 17.6, "mean_born_charges_e": {"O": -2.35, "Si": 3.7, "Ti": 4.64, "Zr": 5.11}}, "run_times": ["r²SCAN+rVV10 relaxation, perturbation theory with a field and Allen–Feldman sums in our DFT code, 6 runs (99 to 102 atoms): 452 to 718 s each on 16 vCPUs (AMD EPYC)."]}